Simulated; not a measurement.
{"formula": "AuAl2", "space_group": "Fm-3m", "property": "relaxed structure and formation energy", "method": {"name": "r²SCAN", "program": "our DFT code", "known_error": "On alloys and other crystals with few anions or none in our tests, it missed measured formation enthalpies by 0.05 eV per atom and volumes by 1.5% on average."}, "notes": ["A learned potential took the relaxation's first steps, and DFT finished it. No distortion of lower symmetry was looked for, except any that an order of spins or orbitals brings, so the crystal may be unstable against one.", "The values with spin–orbit coupling rest on a further run, with no atom moved. All the others leave it out. In our tests on six compounds, our DFT code and VASP differed by 0.01 eV per atom on average in the coupling's effect on the formation energy.", "The hull is built from a list of measured and predicted phases of these elements, in the same method. Most of those were relaxed by a learned potential and then loosely by DFT, which in a few left the potential's cell as it was.", "In our tests the cohesive energies of 22 transition metals missed by 0.4 eV per atom on average, and a compound carries its elements' errors in proportion.", "The states at the Fermi level are averaged over about 0.1 eV.", "The formation energy is relative to fcc Au and fcc Al.", "Our list of phases has no other structure of this formula, so none was compared."], "structure": {"cell": {"a": 6.01}, "sites": [["Au", "4a", 0, 0, 0], ["Al", "8c", 0.25, 0.25, 0.25]], "relaxed_in": "r²SCAN", "before_relaxation": {"source": "a measured one from the Crystallography Open Database", "space_group": "Fm-3m", "cell": {"a": 6}, "sites": [["Au", "4a", 0, 0, 0], ["Al", "8c", 0.25, 0.25, 0.25]]}}, "values": {"formation_energy_eV_per_atom": -0.483, "energy_above_hull_meV_per_atom": 0, "cohesive_energy_eV_per_atom": 4.02, "band_gap_eV": 0.0, "states_at_fermi_level_per_eV_per_atom": 0.29, "unenhanced_sommerfeld_coefficient_mJ_per_K2_per_mol_of_atoms": 0.69, "density_g_per_cm3": 7.68, "volume_Å3_per_atom": 18.09, "magnetic_order": "none", "formation_energy_with_spin_orbit_eV_per_atom": -0.531, "band_gap_with_spin_orbit_eV": 0.0, "states_at_fermi_level_with_spin_orbit_per_eV_per_atom": 0.28, "dimensions_of_bonding": 3, "is_polar": false, "nearest_neighbours_Å": {"Au–Al": 2.6}, "neighbours": {"Au": "8 Al at 2.60 Å [cube]", "Al": "4 Au at 2.60 Å and 6 Al at 3.01 Å"}, "lowest_mixture_of_other_formulas": [{"formula": "Au2Al3", "space_group": "P-3m1", "share_of_atoms": 0.833, "formation_energy_eV_per_atom": -0.36, "structure_is_by_analogy": true}, {"formula": "Al", "share_of_atoms": 0.167}], "energy_above_that_mixture_meV_per_atom": -183}, "measured": ["Measured at an unlisted temperature: a = 6.000 Å (Wyckoff, Crystal Structures, volume 1, 1963; COD 9008999). The relaxed volume is 0.5% larger.", "The measured melting point is 1333 K (quoted by van der Lingen, Journal of the Southern African Institute of Mining and Metallurgy, 2014).", "The measured resistivity is 8 μΩ cm, at 295 K (quoted by Longo, thesis, 1968).", "Measured: Sommerfeld coefficient 1.01 mJ/(K²·mol of atoms) (CaF2 type, low-temperature calorimetry).", "Measured: band gap 0 eV (a metal, no gap).", "Measured: density 7.5 g/cm³ (C1).", "Measured: density 7.71 g/cm³ (fcc, X-ray density from lattice constant).", "Measured: formation enthalpy -0.437 eV/atom (298 K).", "Measured: formation enthalpy -30.2 kcal/mol (298 K).", "Measured: volume 18.00 Å³/atom (diffraction)."], "notes_on_the_results": {"notes": ["The relaxed crystal is itself among the listed phases, one from the Materials Project, and the Materials Project or the COD lists a sample in its space group.", "No lower state came from starting with parallel spins."]}, "run_times": {"relaxation_and_ground_state": ["Our DFT code, r²SCAN single point, 4 runs (3 atoms): from 2 s (8×8×8 k-mesh, light settings) to 4 s (8×8×8 k-mesh, spin-polarised, light settings) on 4 vCPUs (AMD EPYC), summing to 12 s.", "Our DFT code, r²SCAN relaxation, 2 runs (3 atoms, 4 steps): 5 s (9×9×9 k-mesh) and 12 s (16×16×16 k-mesh) on 4 vCPUs (AMD EPYC).", "Our DFT code, r²SCAN single point with band energies (3 atoms, 9×9×9 k-mesh, bands at 145 k-points): 2 s on 4 vCPUs (AMD EPYC).", "Our DFT code, r²SCAN single point with density of states (3 atoms, 14×14×14 k-mesh): 4 s on 4 vCPUs (AMD EPYC).", "Our DFT code, r²SCAN+SOC single point with density of states (3 atoms, 14×14×14 k-mesh): 6 s on 16 vCPUs (AMD EPYC).", "Together these used 3.9 vCPU-minutes."]}}